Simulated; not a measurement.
{"formula": "PuBrCl", "space_group": "P3m1", "property": "magnetic ground state among collinear orders", "method": {"name": "r²SCAN+rVV10", "program": "dft", "known_error": "On compounds of Ce, Yb and the actinides in our tests, it told rightly whether a magnet has a net moment or is an antiferromagnet in 29 of 41, and gave moments to 30 of 43 that have no magnetic order."}, "notes": ["The moments are spins alone, and a site's is that within a sphere whose radius is about 0.4 of its atom's shortest bond.", "The values with spin–orbit coupling rest on a further run, with no atom moved and the spins started along c. All the others leave it out. A small change in an actinide's spin doesn't show that the coupling matters little.", "The polarisation is averaged over about 0.1 eV.", "A partly filled 5f shell has several states in r²SCAN, and a calculation can end in one that is up to 0.1 eV per atom above the lowest, with another gap and another ranking of the magnetic orders. In our tests, r²SCAN's volumes for metals with moments on plutonium ran from 6% too small to 10% too large. In our tests, r²SCAN put plutonium's dihalides, Pu₂Cl₅ and Pu₂Br₅ 50 to 150 meV per atom below mixtures of the metal and the trihalide. That is doubtful, since a study of the phase diagram of Pu and PuCl₃ found no lower chloride (Los Alamos report LADC-5728).", "The moments on plutonium are the spins alone, without the orbital moment, which opposes the spin and is usually as large or larger. The real moments on plutonium, and their order, may be quite different, and in many such metals they vanish. With five 5f electrons plutonium's real moment is about 1 μB at most, and with six it is zero, so a larger spin here doesn't mean a larger real moment.", "Without a U, r²SCAN+rVV10 can turn an insulating oxide or halide with moments into a metal.", "r²SCAN+rVV10 can give a metal moments that are too large, or that the real one lacks, and can choose the wrong order."], "caution": "Some of these results are doubtful; see the notes after them.", "values": {"magnetic_order": "ferromagnetic", "kind_of_order_is_decided_in_this_method": false, "net_moment_μB_per_formula_unit": 6.0, "magnetisation_T": 0.82, "site_moments_μB": {"Pu": 5.15}, "spin_polarisation_at_fermi_level_percent": 100, "whole_band_gap_of_the_insulating_spin_eV": 4.48, "with_spin_orbit": {"sizes_of_spin_moments_μB": {"Pu": 4.95}, "net_spin_moment_μB_per_formula_unit": 5.86}, "without_it_on_the_same_k_points": {"sizes_of_spin_moments_μB": {"Pu": 5.15}, "net_spin_moment_μB_per_formula_unit": 6.0}, "list_of_orders": [{"order": "parallel spins", "energy_meV_per_magnetic_atom": 0}, {"order": "spins opposed in none of the Pu–Pu pairs at 3.85 Å and 1/4 at 6.66 Å", "energy_meV_per_magnetic_atom": 2.5}, {"order": "spins opposed in 1/3 of the Pu–Pu pairs at 3.85 Å and 3/4 at 6.66 Å", "energy_meV_per_magnetic_atom": 138}, {"order": "spins opposed in 2/3 of the Pu–Pu pairs at 3.85 Å and 3/4 at 6.66 Å", "energy_meV_per_magnetic_atom": 225}]}, "structure": {"cell": {"a": 3.848, "c": 6.657}, "sites": [["Pu", "1a", 0, 0, 0], ["Br", "1b", "1/3", "2/3", 0.2904], ["Cl", "1c", "2/3", "1/3", 0.7398]], "relaxed_in": "r²SCAN+rVV10", "starting_structure": "a calculated one from the Alexandria database"}, "ground_state": {"method": "r²SCAN+rVV10", "program": "dft", "energy_above_hull_meV_per_atom": 105}, "notes_on_the_results": {"notes": ["By their coarse meshes of k-points, the list's energies can be several meV off.", "The magnetic order is undecided, since the lowest states are too close to rank with confidence. One of them has opposed spins and no net moment, and the values are for another.", "This is the lowest state found from 11 collinear starts. The list's distances and energies, per Pu, are from rougher runs with fewer k-points, on the structure relaxed from parallel spins. With the two compared states relaxed and with the full k-points, the best other state lies 2.3 meV per Pu higher. The list leaves out further states, from +226 up.", "It is a half-metal, with its gap in the minority spin. DFT can miss strong correlation in the 5f bands of plutonium, so the real states at the Fermi level may be quite different.", "Spin–orbit coupling takes the ground state's density of states at the Fermi level from 0.46 to 0.21 per eV per atom."]}}